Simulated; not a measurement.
{"property": "how strain changes a point defect's energies", "host": "hcp Ru", "formula": "Ru", "defect": "Sc on a site of Ru", "symbol": "Sc_Ru", "method": "Plane-wave PAW DFT, in a supercell of 96 sites with 6×6×6 k-points, Methfessel–Paxton smearing of 0.2 eV and the defect's own symmetry, at 0 K and without vibrations, dispersion or spin–orbit coupling. It started on that site and was rattled and relaxed, and no other site was searched. PBEsol relaxed the atoms to 0.005 eV/Å without strain, and to 0.01 at each strain of the series. r²SCAN and RPBE each moved the atoms again, without strain. Each method has its own lattice and elastic constants, and its cutoff's middle is 390 eV in PBEsol, 450 eV in r²SCAN and 390 eV in RPBE. Each relaxed cell was searched for lower electronic states of that symmetry. A strained one starts from the unstrained structure and magnetic order, so another form may come lower under strain. Dipoles come from the stress less the perfect supercell's, averaged over the defect's own symmetry.", "known_error": "On about 4×4×4 k-points the main method (PBEsol, or RPBE in Fe, Co and Ni) missed 63 measured volumes of solutes and vacancies in elemental metals by just over 25% of their mean size on average, with every clear sign right, which narrowly fails a mark that was set beforehand. It was worst in iron and for both vacancies that were checked, whose contractions came out about twice the measured ones. No compound was checked. The series' departures from straight lines depend on the k-mesh, and are unsure.", "definitions": "Strain and stress are positive in tension. The conventional cell's a lies along x and its b in the plane of x and y, and tensors are listed as xx, yy, zz, yz, xz and xy. The elastic dipole is minus the formation energy's slope in the strain, with the atoms' chemical potentials fixed. The relaxation volume is that energy's slope in the pressure, where 1 Å³ is 6.24 meV/GPa. It's the crystal's change of volume at a fixed number of sites. An atom's listed neighbours are only its nearest, and may leave out bonds that are over about a tenth longer. Under biaxial strain the crystal is a film on the named plane with a free face, and under uniaxial stress a bar along the named direction with free sides, both by linear elasticity.", "notes": ["In this host the slopes under biaxial strain or uniaxial stress may depend on the k-mesh. In three of eight repeats on a finer k-mesh in non-cubic metals, a single defect's slope under biaxial strain or uniaxial stress moved by 12 to 17%, while its volume held."], "host_crystal": {"space_group": "P6_3/mmc", "a_b_c_Å": {"PBEsol": [2.691, 2.691, 4.247], "r²SCAN": [2.704, 2.704, 4.262], "RPBE": [2.734, 2.734, 4.312]}, "volume_per_atom_Å3": {"PBEsol": 13.32, "r²SCAN": 13.49, "RPBE": 13.96}, "bulk_modulus_GPa": {"PBEsol": 347, "r²SCAN": 338, "RPBE": 296}, "elastic_constants_in_PBEsol_GPa": {"C11": 630, "C12": 203, "C13": 189, "C33": 711, "C44": 209, "C66": 214}}, "structure_in_PBEsol": {"point_group_within_0.04_Å": "-6m2", "in_words": "One Sc has 12 Ru at 2.69 to 2.74 Å, and lies on a site of Ru, which in the perfect crystal has 12 neighbours at a mean 2.66 Å.", "nearest_atoms_Å": ["Sc 0.00 0.00 0.00", "Ru 1.37 -0.79 2.17", "Ru 1.37 -0.79 -2.17", "Ru 0.00 1.58 2.17", "Ru -1.37 -0.79 2.17", "Ru 0.00 1.58 -2.17", "Ru -1.37 -0.79 -2.17", "Ru -1.38 2.37 0.00", "Ru -2.74 0.01 0.00", "Ru 1.36 -2.38 0.00", "Ru 2.74 0.01 0.00", "Ru -1.36 -2.38 0.00", "Ru 1.38 2.37 0.00"]}, "Bader_charges_and_volumes_in_PBEsol": "Sc +1.37 e and 9.0 Å³", "elastic_dipole_eV": {"PBEsol": [8.3, 8.3, 13.0, 0.0, 0.0, 0.0], "r²SCAN": [8.8, 8.8, 13.9, 0.0, 0.0, 0.0], "RPBE": [8.3, 8.3, 12.9, 0.0, 0.0, 0.0]}, "relaxation_volume_Å3": {"PBEsol": 4.5, "r²SCAN": 4.9, "RPBE": 5.3}, "slopes_of_the_formation_energy": {"meV_per_%_of_biaxial_strain": {"(0 0 1)": {"PBEsol": -96, "r²SCAN": -101, "RPBE": -100}}, "meV_per_%_of_strain_under_uniaxial_stress": {"[1 0 0]": {"PBEsol": -36, "r²SCAN": -37, "RPBE": -37}}}, "agreement_of_the_methods": "Each of the defect's volumes and slopes has 3 methods. Of the 3 that aren't close to zero, they agree on every sign, and their range is a median 5% of the largest size.", "series_in_PBEsol": {"hydrostatic_pressure": {"volume_change_%": [-1.5, 0.0, 1.5], "pressure_GPa": [5.41, 0.0, -5.01], "defect": {"change_in_formation_energy_meV": [144, 0, -148], "mean_distance_from_Sc_to_its_12_nearest_Ru_Å": [2.697, 2.714, 2.731]}}, "biaxial_strain_on_(0 0 1)": {"strain_%": [-2.0, -1.0, 0.0, 1.0, 2.0], "stress_GPa": [-16.55, -7.79, 0.0, 6.87, 12.88], "volume_change_per_unit_strain": 1.47, "defect": {"change_in_formation_energy_meV": [190, 95, 0, -99, -208], "mean_distance_from_Sc_to_its_12_nearest_Ru_Å": [2.682, 2.698, 2.714, 2.73, 2.746]}}, "uniaxial_stress_along_[1 0 0]": {"strain_%": [-1.0, 0.0, 1.0], "stress_GPa": [-5.65, 0.0, 5.15], "volume_change_per_unit_strain": 0.54, "defect": {"change_in_formation_energy_meV": [33, 0, -38], "mean_distance_from_Sc_to_its_12_nearest_Ru_Å": [2.708, 2.714, 2.72]}}}, "run_times": ["PBEsol relaxation, in the DFT code (96 atoms): 33 s on 32 vCPUs (AMD EPYC).", "PBEsol relaxation and search for lower states of the perfect supercell, in the DFT code (96 atoms): 78 s on 32 vCPUs (AMD EPYC).", "PBEsol relaxation and search for lower states, in the DFT code (96 atoms): 479 s on 32 vCPUs (AMD EPYC).", "PBEsol relaxations and searches for lower states under strain of the perfect supercell, in the DFT code, 3 runs (96 atoms): 152 to 347 s each on 32 vCPUs (AMD EPYC).", "PBEsol relaxations and searches for lower states under strain, in the DFT code, 3 runs (96 atoms): 886 to 1,391 s each on 32 vCPUs (AMD EPYC).", "r²SCAN relaxation and search for lower states of the perfect supercell, in the DFT code (96 atoms): 107 s on 32 vCPUs (AMD EPYC).", "r²SCAN relaxation and search for lower states, in the DFT code (96 atoms): 795 s on 32 vCPUs (AMD EPYC).", "RPBE relaxation and search for lower states of the perfect supercell, in the DFT code (96 atoms): 71 s on 32 vCPUs (AMD EPYC).", "RPBE relaxation and search for lower states, in the DFT code (96 atoms): 468 s on 32 vCPUs (AMD EPYC)."]}